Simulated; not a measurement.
{"material": "amorphous Sb₁₇Ge₁₅Te₆₈", "family": "infrared chalcogenide glasses", "design": {"base": "Te", "second": "Ge", "second_percent": 15, "third": "Sb", "third_percent": 17, "fourth": null, "fourth_percent": 0}, "nominal_atomic_percent": {"Ge": 15.0, "Sb": 17.0, "Te": 68.0}, "method": "One cell of this glass, which learned potentials quenched from the melt and DFT then relaxed. One cell's values scatter about the glass's. The melts were cooled under a load, which was chosen to bring six trial glasses near their measured densities. So fast a quench leaves more disorder than a real glass has, and the composition may really crystallise or unmix. VASP then calculated the cells in r²SCAN+rVV10 at one k-point, without spin. A cell counts as relaxed if no force is over 0.15 eV/Å. A learned potential proposes how the ions follow a strain or a field, and directions in which it slides are pinned. That can leave one cell's modulus a fifth too high. The moduli are Voigt's averages, an upper bound. Neighbours are counted within 0.4 Å of the sum of their covalent radii but not across four-membered rings, and their means are over the atoms. The mean bond length averages each kind of bond's median. The formation energy is from the elements' crystals and molecules, whose runs had their own cutoff and k-meshes, with no correction. The electrons' responses are plain r²SCAN's. The spectrum is of independent electrons on a finer mesh, with the empty bands raised by HSE06's shift. Tauc's line is fitted where α is 100,000 to 400,000 per cm. The index is at 1550 nm, from that spectrum alone. The index leaves out the defects' absorption, below the Tauc gap or under 0.25 eV in r²SCAN. A nearly gapless cell's index can be a fifth from the others'.", "check_against_measurements": {"summary": "Against measurements on chalcogenide films and glasses, this method's mean error, and its root-mean-square error in a change, were: density 3% low and 4% (32 cases, and 1 with no value); Young's modulus 14% low and 20% (32 cases); index 7% high and 11% (18 cases); dielectric constant κ 4% high and 24% (8 cases, and 2 with no value); Tauc gap 22% low and 29% (27 cases). Over amorphous materials of all sorts, they were 1% high and 2% for 50 bond lengths, and 1% high and 13% for 53 coordination numbers. Between like materials the Tauc gap did no better than predicting no change. There were too few cases to judge dielectric constant κ. No formation energy or thermal conductivity was compared.", "properties": {"density": {"bar": "met", "least_change_taken_as_resolved": "10%"}, "Young's modulus": {"bar": "missed, with an error in a change of 20%, against a bar of 13% and 44% for predicting no change", "least_change_taken_as_resolved": "22%"}, "refractive index": {"bar": "missed, with an error in a change of 11%, against a bar of 3.5% and 22% for predicting no change", "least_change_taken_as_resolved": "13%"}, "mean bond length": {"bar": "missed, with an error in a change of 2.7% among films, against a bar of 2% and 22% for predicting no change", "least_change_taken_as_resolved": "4%"}, "mean coordination number": {"bar": "missed, with an error in a change of 13% (15% among films), against a bar of 10% and 69% for predicting no change", "least_change_taken_as_resolved": "17%"}}, "failed": {"Tauc gap, between like materials": "an error in a change of 29%, against a bar of 9% and 24% for predicting no change"}}, "atoms_in_the_cell": {"Ge": 15, "Sb": 18, "Te": 70}, "density_g_per_cm3": 5.744, "youngs_modulus_gpa": 24.151, "mean_coordination": 2.757, "mean_bond_length_angstrom": 2.826, "formation_energy_ev_per_atom": 0.027, "bulk_modulus_gpa": 17.032, "shear_modulus_gpa": 9.556, "failures": [], "structure_from_the_learned_potential": {"cubic_cell_side_angstrom": 15.148, "positions_angstrom": {"Ge": [[13.617, 10.019, 12.089], [9.165, 6.758, 1.472], [8.088, 9.512, 14.561], [9.362, 2.18, 9.658], [6.111, 11.716, 12.316], [4.286, 1.738, 0.001], [6.209, 3.048, 12.092], [7.959, 5.74, 9.224], [0.059, 10.3, 8.675], [11.13, 9.692, 3.033], [13.12, 4.329, 9.875], [12.135, 5.224, 0.725], [2.527, 13.403, 15.061], [4.283, 6.346, 11.303], [5.9, 12.27, 4.376]], "Sb": [[14.285, 6.904, 7.073], [7.453, 15.042, 6.881], [10.671, 12.606, 13.597], [1.943, 4.299, 13.61], [0.787, 9.021, 0.404], [5.239, 8.494, 2.858], [12.64, 3.975, 4.526], [1.974, 0.633, 12.179], [0.974, 3.266, 6.328], [3.284, 0.111, 5.288], [4.33, 4.437, 3.498], [1.89, 11.542, 3.134], [10.171, 12.319, 5.185], [4.421, 10.501, 9.357], [10.181, 7.377, 6.057], [11.124, 1.902, 13.808], [8.86, 14.274, 12.03], [9.437, 13.423, 0.961]], "Te": [[14.427, 1.35, 11.305], [14.046, 3.921, 12.467], [15.01, 5.589, 4.602], [3.529, 5.218, 6.132], [0.748, 13.392, 5.413], [1.19, 9.044, 6.734], [8.105, 4.478, 6.879], [0.54, 8.985, 10.894], [13.548, 3.073, 1.419], [7.307, 11.341, 1.208], [3.142, 10.684, 0.502], [15.053, 9.396, 3.047], [14.917, 14.976, 3.319], [12.667, 10.903, 8.403], [4.52, 4.307, 15.013], [4.236, 9.963, 12.1], [10.429, 8.937, 0.334], [6.859, 6.77, 4.399], [8.434, 10.493, 12.188], [0.143, 13.115, 1.255], [8.463, 1.102, 13.986], [1.684, 1.311, 15.01], [0.479, 4.924, 8.776], [9.889, 1.96, 7.083], [6.484, 7.477, 14.667], [4.133, 13.791, 2.87], [6.139, 13.216, 14.481], [13.889, 6.605, 14.465], [12.423, 7.048, 9.774], [5.806, 12.983, 10.11], [6.896, 1.435, 9.902], [2.656, 7.046, 13.238], [12.929, 12.238, 10.915], [5.546, 7.36, 7.027], [7.347, 3.501, 1.408], [9.83, 4.45, 10.703], [11.745, 8.126, 12.256], [1.67, 12.374, 8.6], [0.024, 14.66, 8.945], [3.393, 7.545, 9.17], [11.045, 0.627, 10.986], [11.036, 1.451, 1.795], [11.571, 12.413, 2.558], [13.752, 1.729, 6.005], [8.698, 9.997, 4.286], [9.227, 13.011, 8.273], [2.921, 6.907, 2.943], [12.493, 14.663, 14.507], [4.997, 13.308, 6.753], [6.993, 9.638, 8.097], [8.454, 14.389, 4.298], [4.751, 3.113, 7.639], [5.746, 1.943, 5.243], [9.459, 8.074, 8.806], [1.609, 13.065, 12.565], [11.753, 5.14, 7.046], [4.115, 10.174, 4.834], [3.788, 3.793, 10.93], [11.39, 14.552, 7.448], [9.951, 5.089, 14.569], [6.846, 6.586, 11.895], [5.077, 0.625, 12.916], [5.903, 0.996, 1.946], [9.323, 3.095, 3.285], [11.643, 6.603, 2.898], [2.128, 2.556, 3.372], [13.918, 10.752, 14.554], [0.588, 5.134, 0.939], [2.318, 1.223, 8.2], [12.385, 9.162, 5.755]]}}, "structure_relaxed_by_dft": {"cubic_cell_side_angstrom": 15.227, "positions_angstrom": {"Ge": [[13.523, 9.948, 12.257], [9.278, 6.952, 1.411], [8.146, 9.608, 14.454], [9.47, 2.179, 9.724], [5.957, 11.896, 12.313], [4.277, 1.75, 0.041], [6.312, 3.022, 12.192], [8.097, 5.854, 9.222], [0.127, 10.248, 8.782], [11.466, 9.823, 2.926], [13.051, 4.464, 9.824], [12.181, 5.268, 0.644], [2.378, 13.631, 0.005], [4.39, 6.502, 11.335], [5.832, 12.276, 4.125]], "Sb": [[14.377, 6.848, 7.122], [7.42, 14.787, 6.988], [10.708, 12.73, 13.772], [2.082, 4.327, 13.598], [0.748, 9.155, 0.314], [5.273, 8.322, 2.767], [12.603, 3.834, 4.646], [1.731, 0.583, 12.236], [1.08, 3.289, 6.397], [3.328, 0.103, 5.357], [4.366, 4.329, 3.63], [1.842, 11.615, 3.208], [10.27, 12.319, 5.284], [4.359, 10.685, 9.382], [10.133, 7.873, 5.916], [11.162, 1.912, 13.885], [8.802, 14.32, 12.254], [9.398, 13.443, 1.058]], "Te": [[14.303, 1.501, 11.373], [14.219, 4.205, 12.348], [14.941, 5.522, 4.632], [3.65, 5.16, 6.3], [0.747, 13.575, 5.602], [1.091, 8.886, 6.773], [8.581, 4.53, 6.868], [0.45, 8.979, 11.086], [13.652, 3.156, 1.325], [7.306, 11.383, 1.03], [3.079, 10.816, 0.603], [15.183, 9.317, 2.983], [14.712, 15.098, 3.642], [12.842, 11.001, 8.408], [4.549, 4.319, 15.138], [4.051, 10.159, 12.154], [10.543, 9.086, 0.095], [6.918, 6.715, 4.426], [8.288, 10.642, 12.085], [0.07, 13.252, 1.495], [8.502, 1.112, 14.207], [1.691, 1.332, 15.199], [0.485, 5.02, 8.822], [10.041, 1.599, 7.195], [6.569, 7.511, 14.695], [3.96, 13.924, 2.852], [6.065, 13.443, 14.453], [13.907, 6.6, 14.282], [12.576, 7.173, 9.842], [5.567, 13.286, 10.201], [6.983, 1.48, 9.974], [2.737, 7.093, 13.271], [12.815, 12.113, 10.979], [5.651, 7.44, 6.996], [7.42, 3.496, 1.449], [9.965, 4.494, 10.744], [11.623, 7.966, 12.429], [1.867, 12.185, 8.629], [0.463, 15.049, 9.417], [3.411, 7.67, 9.223], [11.007, 0.535, 11.125], [11.179, 1.489, 1.787], [11.63, 12.617, 2.621], [13.85, 1.72, 6.216], [8.888, 9.991, 4.131], [9.307, 12.686, 8.234], [2.936, 6.768, 3.051], [12.63, 14.734, 14.403], [5.062, 13.082, 6.618], [7.183, 9.675, 8.035], [8.528, 14.391, 4.421], [5.306, 3.235, 7.737], [5.991, 1.818, 5.371], [9.589, 8.216, 8.829], [1.272, 13.167, 12.801], [11.347, 5.185, 6.962], [4.236, 10.101, 4.678], [4.003, 3.95, 10.894], [11.491, 14.438, 7.633], [9.92, 5.125, 14.665], [6.957, 6.628, 12.058], [4.943, 0.668, 12.953], [5.935, 1.005, 1.983], [9.37, 3.0, 3.299], [11.71, 6.569, 2.832], [2.175, 2.434, 3.581], [13.947, 10.93, 14.628], [0.598, 5.243, 0.751], [2.529, 1.366, 8.304], [12.505, 9.353, 5.572]]}}, "run_times": ["melt and quench on a learned NEP in LAMMPS, and an anneal on PET-MAD-S 1.6, 6 runs (97 to 103 atoms): 1,008 to 1,525 s each on 4 vCPUs (AMD EPYC).", "r²SCAN+rVV10 relaxation in VASP, 5 runs (97 to 103 atoms): 887 to 2,025 s each on 16 vCPUs (AMD EPYC, Intel Xeon).", "r²SCAN response to a field in VASP (97 atoms): 4,030 s on 16 vCPUs (AMD EPYC).", "r²SCAN+rVV10 force constants in VASP (97 atoms): 568 s on 16 vCPUs (AMD EPYC).", "r²SCAN+rVV10 elastic constants in VASP, 5 runs (97 to 103 atoms): 1,242 to 1,749 s each on 16 vCPUs (AMD EPYC).", "HSE06 levels in VASP, 3 runs (97 to 103 atoms): 169 to 275 s each on 16 vCPUs (AMD EPYC).", "r²SCAN optical spectrum in VASP, 3 runs (97 to 103 atoms): 714 to 906 s each on 16 vCPUs (AMD EPYC).", "r²SCAN response to a field in VASP, with no result, 2 runs: 132 to 10,755 s each on 16 vCPUs (AMD EPYC)."]}